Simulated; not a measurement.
{"formula": "BaErAgSe3", "space_group": "Cmcm", "property": "band gap", "method": {"name": "HSE06, without phonons or spin–orbit coupling", "program": "our DFT code", "known_error": "In our tests on 80 compounds of Cu or Ag, HSE06 missed the measured gap by 0.35 eV on average, and was usually too narrow."}, "notes": ["Real 4f levels can lie within the gap, and absorb light below it.", "Coordinates of k are in the reciprocal axes of the conventional cell.", "The remaining notes are on the crystal's structure and ground state.", "Er is calculated as trivalent, with its 4f electrons held in the core, so their moment and levels are left out. Its PAW file is pslibrary's, regenerated with an added f projector that was set by agreement with VASP."], "values": {"band_gap_eV": 2.03, "gap_type": "indirect", "valence_top_at": "Γ", "conduction_bottom_at": "zone-boundary point k = (0, 1, 0)", "least_direct_gap_eV": 2.35, "least_direct_gap_at": "zone-boundary point k = (0, 1, 0)"}, "structure": {"cell": {"a": 4.225, "b": 14.076, "c": 10.598}, "sites": [["Ag", "4c", 0, 0.4678, 0.25], ["Ba", "4c", 0, 0.7507, 0.25], ["Er", "4a", 0, 0, 0], ["Se", "4c", 0, 0.0782, 0.25], ["Se", "8f", 0, 0.3641, 0.0473]], "relaxed_in": "r²SCAN+rVV10", "starting_structure": "a calculated one from the Open Quantum Materials Database"}, "ground_state": {"method": "r²SCAN+rVV10", "program": "our DFT code", "energy_above_hull_meV_per_atom": 0, "band_gap_eV": 1.58, "magnetic_order_without_4f_moments": "none"}, "run_times": {"this_property": ["Our DFT code, HSE06 single point (12 atoms, 48 k-points): 99 s on 16 vCPUs (AMD EPYC)."]}}